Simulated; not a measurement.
{"formula": "HfTa3C4", "space_group": "Pm-3m", "property": "Raman spectrum", "method": {"name": "harmonic modes at Γ, from force constants by perturbation theory in r²SCAN", "program": "The DFT code, with our own scripts for the modes and their symmetries", "known_error": "In our tests on 8 metals, half of 23 measured Raman lines were met within 2.1%, but three were 13 to 15% off."}, "notes": ["The k-points can move a metal's low modes far: in our tests a denser mesh raised one by half in one metal, and made a large imaginary one real in another.", "The values leave out spin–orbit coupling."], "values": {"lines_allowed_by_symmetry": 0, "strongest_line_cm-1": null, "strongest_line_percent_of_area": null, "strongest_line_efficiency_1e-9_per_cm_per_sr": 0, "total_efficiency_1e-9_per_cm_per_sr": 0, "lines": [], "optical_modes_by_where_symmetry_allows_them": {"infrared": "5T1u", "neither Raman nor infrared": "2T2u"}}, "structure": {"cell": {"a": 4.5}, "sites": [["Hf", "1a", 0, 0, 0], ["Ta", "3c", 0, 0.5, 0.5], ["C", "1b", 0.5, 0.5, 0.5], ["C", "3d", 0.5, 0, 0]], "relaxed_in": "r²SCAN", "starting_structure": "a calculated one from the Alexandria database"}, "ground_state": {"method": "r²SCAN", "program": "dft", "energy_above_hull_meV_per_atom": 11, "magnetic_order": "none"}, "notes_on_the_results": {"notes": ["There is no first-order Raman line. Weaker scattering by pairs of phonons isn't calculated.", "A separate calculation of its harmonic spectrum, by frozen waves, found no imaginary mode at its own wavevectors."]}, "run_times": {"this_property": ["r²SCAN DFPT Γ-point phonons with their ground state (8 atoms, 11×11×11 k-mesh): 6.5 min on 16 vCPUs (Intel Xeon)."]}}